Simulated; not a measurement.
{"formula": "Rb2InGaF6", "space_group": "R-3", "property": "refractive index and optical absorption", "method": {"name": "r²SCAN by independent particles, moved to HSE06's gap, without excitons, local fields, phonons or spin–orbit coupling", "program": "dft", "known_error": "In our tests on 54 crystals with direct gaps over 1.2 eV, it missed the refractive index measured below the gap by 3% on average, while Abbe numbers were about a quarter too high, and absorption near the edge was often only half the measured."}, "notes": ["The onsets rest on HSE06's gap, which is too narrow in such halides, and leave out excitons, which lower a real edge and so take back part of that error. In our tests on five, that gap lay from 1.5 eV under the measured edge of absorption to 0.3 above it.", "Coordinates of k are in the reciprocal axes of the conventional cell.", "The remaining notes are on the crystal's structure and ground state.", "The gap of a halide in r²SCAN is typically 25 to 35% too narrow, by our tests."], "values": {"refractive_index_at_long_wavelengths": 1.62, "electronic_permittivity": 2.63, "refractive_index_at_589_nm": 1.66, "refractive_index_at_589_nm_by_polarisation": {"across c": 1.65, "along c": 1.67}, "birefringence_at_long_wavelengths": 0.008, "birefringence_at_589_nm": 0.013, "abbe_number": 24, "onset_of_direct_absorption_at_1_per_μm_eV": 4.91, "onset_above_band_gap_eV": 0.33, "onset_of_direct_absorption_at_10_per_μm_eV": 4.98, "direct_absorption_at_589_nm_per_μm": 0, "efficiency_of_an_ideal_solar_cell_0.5_μm_thick_by_direct_absorption_percent": 0.0}, "structure": {"cell": {"a": 6.402, "c": 15.028}, "sites": [["Rb", "6c", 0, 0, 0.2531], ["In", "3a", 0, 0, 0], ["Ga", "3b", 0, 0, 0.5], ["F", "18f", 0.0602, 0.4748, 0.2398]], "relaxed_in": "r²SCAN", "starting_structure": "a calculated one from the Alexandria database"}, "ground_state": {"method": "r²SCAN", "program": "dft", "energy_above_hull_meV_per_atom": 54, "magnetic_order": "none"}, "notes_on_the_results": {"notes": ["Every transition is moved up by 0.68 eV, which makes the least direct gap 4.91 eV, as in HSE06. The band gap in HSE06 is 4.58 eV, and without phonons nothing is absorbed between the two.", "The transition across r²SCAN's least direct gap, at the zone-boundary point k = (0, 0, 1.5), is allowed: its Kane energy 2|p|²/m is 2.45 eV, as a mean over polarisations (0.00 across c and 7.4 along c).", "The polarisations' onsets lie close together: their spread, from where one reaches 1 per μm to where all do, is 0.05 eV.", "Up to 12 eV, the mean ε₂, smoothed by 0.1 eV, has 5 peaks, of which the lowest in energy and the most prominent are 5.0 at 5.3 eV, 3.4 at 6.1 eV, 1.8 at 8.5 eV and 1.6 at 9.3 eV."]}, "run_times": {"this_property": ["HSE06 single point with band energies (10 atoms, 3×3×3 k-mesh, bands at 4 k-points): 13 s on 16 vCPUs (Intel Xeon).", "r²SCAN single point with independent-particle optics (10 atoms, 98 k-points, 79 bands, k·p interpolation between the k-points): 30 s on 4 vCPUs (Intel Xeon).", "r²SCAN single point with independent-particle optics (10 atoms, 98 k-points, 1 k-point for the optics, 20 empty bands): 11 s on 4 vCPUs (Intel Xeon).", "Together these used 6.2 vCPU-minutes."]}}